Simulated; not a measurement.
{"molecule": "BMe(NEt2)", "what": "The cross section and rate for the ionisation of (diethylamido)(methyl)boron by electrons, with its polarisability, in the gas", "formula": "C5H13BN", "ligands": {"Me": "methyl", "NEt2": "diethylamido"}, "about": "Each species is calculated as one molecule in vacuum, in its lowest form found. Molecules are chosen to fill series, and some have never been made.", "series": ["The ions of MMe(NEt2), in the gas", "The ions of B(NEt2)X, in the gas", "The ions of BMeX, in the gas"], "method": {"structure": "The lowest form found of the neutral, a doublet, from starts that the learned potential OrbMol-v2 proposed. It was relaxed in ωB97X-D3(BJ), in PySCF.", "cross_section": "The binary-encounter-Bethe (BEB) model of Kim and Rudd (Phys. Rev. A 50, 3954), a formula with no fitted constant, on the binding and kinetic energies of Hartree–Fock orbitals from PySCF 2.15.1. Those are in def2-TZVP. The level with the largest share (99%) of the orbital that ωB97X-D3(BJ)'s ion lacks is moved to ωB97M-V's vertical ionisation energy, as is any that lies above that, and the others keep Hartree–Fock's energies, which are often too deep. The rates depend strongly on those levels, so they're rougher than the peak. It's the total over all the ions that a collision gives, but leaves out excitation followed by autoionisation. Orbitals of like energies are listed together.", "on_G₀W₀'s_levels": "The same sum, on ωB97X-D3(BJ)'s orbitals in that basis, with their binding energies from PySCF's G₀W₀ (density-fitted, by analytic continuation), and with no level moved. Each estimates a band of the photoelectron spectrum, without spin–orbit coupling, though beyond about 20 eV a real band often breaks up into satellites. Levels that DFT puts deeper than 40 eV only keep DFT's energies, and are marked so. A level's make-up is Löwdin's, in the free atoms' orbitals. Each spin has levels of its own, which only roughly stand for the ion's multiplets.", "dipole_and_polarisability": "ωB97M-V without its VV10 term, in PySCF, with all electrons in x2c-TZVPPall and diffuse functions. The polarisability is the electronic part alone, from the dipole in small static fields."}, "checks_against_measurements": ["On 13 measured peak cross sections of main-group molecules (etchants, CO2 and halides of Si, Ga, Ge and Sn), BEB on Hartree–Fock's levels is off by a mean of 1.54 Å² (20.6%), and it misses the limits that were set beforehand (20% in values, 50% in their differences, and 85% of those with the right sign). Its mean signed error is -9.8%, and its largest is 3.71 Å². Its differences between related molecules are 38% off, and 10 of the 11 that are clearly not zero have the right sign. On those 13, BEB on G₀W₀'s levels is off by 22.7%, and misses the limits too. On 7 more (alcohols, oxides of nitrogen and C2H2), which are too few to judge, the two are off by 12.5% and 20.6%, or 16.1% and 19.5% with a rough value for SiMe4.", "The rates, and the cross sections away from the peak, aren't checked.", "On 240 measured photoelectron bands up to 20 eV, of 50 small closed-shell molecules with no metal (matched in order), G₀W₀ is off by a mean of 0.24 eV (1.6%) and at most 1.0 eV, which passes the limit of 3% that was set beforehand. On 58 measured first bands of closed shells, many with heavy atoms, G₀W₀ is off by a mean of 0.15 eV (1.3%) and at most 0.5 eV, which passes the limit of 3% that was set beforehand. Radicals' aren't checked.", "On 16 measured polarisabilities (of hydrides, halides, three metallocenes and OsO4), ωB97M-V is off by a mean of 0.31 Å³ (3.6%), which passes the limit of 6% that was set beforehand, as do its trends. It had no case like this one, so this counts as unchecked."], "vertical_ionisation_energy_eV": {"ωB97M-V": 6.68, "PBE0-D3(BJ)": 6.88, "r²SCAN-D4": 6.94, "B2GP-PLYP-D3(BJ)": 6.77, "CCSD(T)": 6.82}, "Hartree–Fock_orbitals_[binding_eV,kinetic_eV,electrons]": [[8.0, 26.7, 1, "moved to the ionisation energy"], [10.1, 40.5, 1], [10.3, 42.4, 1], [12.8, 34.1, 2], [13.2, 32.0, 2], [13.5, 30.8, 2], [14.1, 30.9, 4], [14.6, 26.4, 4], [14.7, 29.5, 1], [15.1, 27.6, 1], [15.4, 32.5, 2], [16.1, 28.5, 3], [16.4, 28.7, 1], [17.5, 29.0, 2], [18.7, 31.2, 2], [22.1, 37.7, 2], [23.4, 35.2, 2], [25.3, 33.7, 2], [26.6, 38.7, 2], [28.0, 36.3, 2], [33.0, 46.9, 2], [206.2, 296.7, 2], [305.5, 435.9, 10], [423.2, 601.8, 2]], "BEB_cross_section_Å²": {"8 eV": 0.261, "10 eV": 0.636, "12 eV": 1.13, "15 eV": 2.31, "20 eV": 6.06, "30 eV": 11.8, "50 eV": 16.6, "70 eV": 17.6, "100 eV": 17.2, "200 eV": 13.6, "500 eV": 7.93, "1000 eV": 4.8}, "its_peak": {"eV": 74, "Å²": 17.7}, "BEB_rate_coefficient_for_Maxwellian_electrons_m³_per_s": {"kT = 2 eV": {"value": 8.2e-16, "with_the_methods'_highest_and_lowest_ionisation_energies": [7e-16, 8.2e-16]}, "kT = 3 eV": {"value": 4.4e-15, "with_the_methods'_highest_and_lowest_ionisation_energies": [4.1e-15, 4.4e-15]}, "kT = 5 eV": {"value": 2.4e-14, "with_the_methods'_highest_and_lowest_ionisation_energies": [2.3e-14, 2.4e-14]}, "kT = 10 eV": {"value": 1.2e-13, "with_the_methods'_highest_and_lowest_ionisation_energies": [1.2e-13, 1.2e-13]}}, "on_G₀W₀'s_levels": {"G₀W₀_levels_[binding_eV,kinetic_eV,electrons,make-up]": [[7.1, 27.0, 1, "63% B 2p"], [9.5, 42.3, 2, "58% N 2p"], [12.1, 34.9, 2, "48% C 2p, 32% H 1s"], [12.6, 32.0, 3, "52% C 2p, 39% H 1s"], [12.8, 31.9, 1, "56% C 2p, 30% H 1s"], [13.3, 31.5, 4, "63% C 2p, 30% H 1s"], [13.9, 27.0, 4, "59% C 2p, 34% H 1s"], [14.0, 29.5, 2, "58% C 2p, 30% H 1s"], [14.4, 32.9, 2, "59% C 2p"], [15.1, 29.4, 4, "58% C 2p, 24% H 1s"], [16.3, 29.7, 2, "54% C 2p, 22% N 2p"], [17.2, 31.3, 2, "46% C 2p, 21% N 2p"], [19.8, 38.7, 2, "28% H 1s, 25% C 2s"], [21.0, 36.2, 2, "36% C 2s, 31% H 1s"], [22.3, 34.5, 2, "49% C 2s, 34% H 1s"], [23.4, 39.8, 2, "43% C 2s, 26% H 1s"], [24.6, 37.4, 2, "57% C 2s, 25% H 1s"], [28.1, 47.4, 2, "42% N 2s, 25% C 2s"], [185.9, 296.2, 2, "99% B 1s", "DFT's"], [279.6, 435.5, 10, "99% C 1s", "DFT's"], [392.2, 601.3, 2, "100% N 1s", "DFT's"]], "BEB_cross_section_Å²": {"8 eV": 0.149, "10 eV": 0.548, "12 eV": 1.09, "15 eV": 2.81, "20 eV": 7.17, "30 eV": 13.5, "50 eV": 18.6, "70 eV": 19.5, "100 eV": 18.9, "200 eV": 14.8, "500 eV": 8.6, "1000 eV": 5.19}, "its_peak": {"eV": 72, "Å²": 19.5}, "BEB_rate_coefficient_for_Maxwellian_electrons_m³_per_s": {"kT = 2 eV": 7.5e-16, "kT = 3 eV": 4.7e-15, "kT = 5 eV": 2.7e-14, "kT = 10 eV": 1.4e-13}, "agreement": "Its first level, at 7.11 eV, is 6% above ωB97M-V's vertical ionisation energy. Its peak is 11% above that on Hartree–Fock's levels, and its rate at kT = 3 eV is 6% above theirs."}, "in_ωB97M-V": {"dipole_moment_D": 1.97, "mean_polarisability_Å³": 13.8}, "atoms_in_ωB97X-D3(BJ)_Å": "B 0.000 0.000 0.000; C -1.140 0.889 -0.616; H -1.986 1.085 0.067; H -1.543 0.424 -1.531; H -0.729 1.864 -0.927; C -0.562 0.962 3.159; C -0.874 -0.284 2.335; N 0.118 -0.520 1.277; C 1.277 -1.319 1.687; C 0.988 -2.817 1.703; H -1.297 1.095 3.969; H -0.584 1.859 2.521; H 0.439 0.898 3.615; H -0.917 -1.172 2.987; H -1.869 -0.192 1.875; H 1.610 -0.981 2.684; H 2.096 -1.104 0.986; H 0.716 -3.163 0.694; H 0.157 -3.065 2.383; H 1.874 -3.381 2.037", "run_times": ["ωB97X-D3(BJ) relaxations of a neutral species, with its vibrations, and its single points in four functionals and with spin–orbit coupling, and its ions at that structure, its Hartree–Fock orbitals and its dipole in small fields, in PySCF (20 atoms): 789 s on 8 vCPUs (AMD EPYC).", "ωB97X-D3(BJ) single points of a neutral and its cation, with the neutral's Hartree–Fock orbitals and G0W0 levels, in PySCF (20 atoms): 130 s on 8 vCPUs (AMD EPYC)."]}